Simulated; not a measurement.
{"formula": "Pa3TeBr7", "space_group": "P3m1", "property": "effective masses", "method": {"name": "r²SCAN+rVV10 without spin–orbit coupling or phonons, as the bare bands' conductivity masses, averaged over each edge's carriers at 300 K", "program": "The DFT code and BoltzTraP2 26.3.1"}, "notes": ["A carrier's mass is the harmonic mean over directions.", "The distance to the next band is the least at one k-point, among the states within 0.1 eV of the edge.", "A density-of-states mass is that of one band with both spins which would hold as many carriers.", "The moments are held in their order, which a real crystal may have lost at 300 K. Another order, even of nearly the same energy, can halve or double a heavy mass.", "Values are capped at 50 mₑ. A heavier mass is only rough, and the interpolation's noise can make it far too light.", "In reality an actinide's 5f bands are much changed by spin–orbit coupling and by correlation, which are left out, so the figures for any edge that is made of them are only a rough guide.", "The remaining notes are on the crystal's structure and ground state.", "Few compounds of Pa have been made, so a missing competing phase is likelier than usual.", "A partly filled 5f shell has several states in r²SCAN, and a calculation can end in one that is up to 0.1 eV per atom above the lowest, with another gap and another ranking of the magnetic orders.", "r²SCAN puts the filled 5f levels of protactinium too high and the empty ones too low, so the real gap may be much wider than r²SCAN's, as it was by 1.5 to 2 eV in our tests of three dioxides.", "With spin–orbit coupling a gap in r²SCAN+rVV10 is usually too narrow, so it needn't be nearer the real one than the gap without.", "r²SCAN+rVV10 can choose the wrong magnetic order, or give one to a crystal that really has none."], "caution": "Some of these results are doubtful; see the notes after them.", "structure": {"cell": {"a": 7.812, "c": 6.828}, "sites": [["Pa", "3d", 0.1696, 0.8304, 0], ["Te", "1a", 0, 0, 0.2921], ["Br", "1b", "1/3", "2/3", 0.7052], ["Br", "3d", 0.5059, 0.4941, 0.256], ["Br", "3d", 0.8266, 0.1734, 0.7483]], "relaxed_in": "r²SCAN+rVV10", "starting_structure": "a calculated one from the Alexandria database"}, "values": {"electron_mass_mₑ": 6.9, "electron_masses_by_direction_mₑ": {"in the ab plane": 4.7, "along c": "over 50"}, "electron_density_of_states_mass_mₑ": 4.0, "effective_density_of_conduction_states_at_300_K_per_cm3": 2e+20, "conduction_bottom_at": "A", "distance_to_the_next_conduction_band_of_its_spin_eV": 0.13, "distance_to_the_conduction_bottom_of_the_other_spin_eV": 0.23, "hole_mass_mₑ": 17, "hole_masses_by_direction_mₑ": {"in the ab plane": 14, "along c": 35}, "hole_density_of_states_mass_mₑ": 11, "effective_density_of_valence_states_at_300_K_per_cm3": 9.5e+20, "valence_top_at": "M", "distance_to_the_next_valence_band_of_its_spin_eV": 0.0, "distance_to_the_valence_top_of_the_other_spin_eV": 1.69}, "ground_state": {"method": "r²SCAN+rVV10", "program": "dft", "energy_above_hull_meV_per_atom": 85, "magnetic_order": "ferromagnetic", "kind_of_order_is_decided_in_this_method": false}, "notes_on_the_results": {"notes": ["Electrons, whose edge lies at A: 4.67 mₑ in the ab plane and 140 along c, with a harmonic mean of 6.88. Their density-of-states mass, that of one band with both spins which would hold as many carriers as all their valleys do, is 4.04 mₑ. At the edge's own wavevector, the next band of its spin lies 0.20 eV higher. Among the states within 0.1 eV of the edge, that vertical distance falls to about 0.13 eV. The other spin's edge lies about 0.23 eV higher.", "HSE06 puts the conduction bottom at Γ, so the electrons' masses may differ from these.", "The remaining notes are on the crystal's structure and ground state.", "The ground state's moments on protactinium are the spins alone, without the orbital moments that spin–orbit coupling brings. The real moments on protactinium, and their order, may be quite different, or they may vanish.", "The magnetic order is undecided, since the lowest states are too close to rank with confidence."], "on_the_method": {"known_error": "We have no test on magnets or on bands as narrow as its electrons' and holes', whose masses depend strongly on the functional, and whose real carriers often hop as small polarons."}}, "run_times": {"this_property": ["r²SCAN+rVV10 single point with band energies, 4 runs (11 atoms, 150 k-points, spin-polarised): from 17 s (bands at 26 k-points) to 65 s (bands at 320 k-points) on 16 vCPUs (Intel Xeon), summing to 3.0 min.", "BoltzTraP2, band interpolation and Boltzmann transport (11 atoms, 19 bands, 76 irreducible k-points): 11 s on 4 vCPUs (Intel Xeon).", "Together these used 48 vCPU-minutes."]}}